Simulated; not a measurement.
{"formula": "Y10Sn3Sb3", "space_group": "P-62m", "property": "surface energy and work function", "of": {"face": "(1 0 -1 1)", "termination": "half a plane of YSn, with Y at 0.41 Å beneath it as cut"}, "method": {"name": "r²SCAN on a slab", "program": "dft", "known_error": "In our r²SCAN tests, work functions were 0.2 eV too low on average and up to 0.7 (37 faces of 16 crystals), and five elements' mean surface energies within 21% of measurement; compounds' are untested."}, "notes": ["The surface stress is rough: in our test on one face of a metal, it went from 0.8 to 1.9 N/m with the mesh and the thickness.", "The cut leaves half of one plane on each side, and a face that ends in a whole plane can have very different values.", "The slab is bare and stoichiometric. A learned potential (PET-OMat) chose its cut and starting positions, from which r²SCAN relaxed it. A reconstruction may have been missed, and no other thickness was tried.", "The values leave out spin–orbit coupling."], "caution": "The crystal's structure or ground state is in some doubt; see the notes after the results.", "values": {"surface_energy_J_per_m2": 1.12, "work_function_eV": 3.13, "tensile_surface_stress_averaged_over_directions_N_per_m": 0.5, "outer_atoms_move_out_from_slab_middle_A": {"Sn": -0.01, "Y": -0.38}}, "structure": {"cell": {"a": 8.96, "c": 6.474}, "sites": [["Y", "3f", 0.2431, 0, 0], ["Y", "3g", 0.7559, 0, 0.5], ["Y", "4h", "1/3", "2/3", 0.2505], ["Sn", "3f", 0.6088, 0, 0], ["Sb", "3g", 0.3898, 0, 0.5]], "relaxed_in": "r²SCAN", "starting_structure": "a calculated one from the Alexandria database", "slab": {"atoms": 96, "thickness_A": 14.9, "surface_cell": {"a": 8.96, "b": 20.21, "gamma": 90.0}}}, "ground_state": {"method": "r²SCAN", "program": "dft", "energy_above_hull_meV_per_atom": 0, "magnetic_order": "none", "kind_of_order_is_decided_in_this_method": false}, "notes_on_the_results": {"notes": ["The cut breaks 19.9 Y–Y (3.23 to 3.90 Å), 12.1 Y–Sb (3.21 to 3.49 Å) and 7.7 Y–Sn (3.07 to 3.50 Å) bonds per nm², for the two new faces together.", "Another cut of this face gives 1.13 J/m², as the mean of its two sides.", "Another cut of this face gives 1.18 J/m², as the mean of its two sides.", "The remaining notes are on the crystal's structure and ground state.", "The magnetic order is undecided, since the lowest states are too close to rank with confidence."]}, "run_times": {"this_property": ["The learned potential PET-OMat, first guess at the structure, which DFT may not use (16 atoms): 7 s on 4 vCPUs (Intel Xeon).", "The learned potential PET-OMat, screening and relaxations of candidate slabs, 3 runs (at most 112 atoms): from 67 s (1 face) to 1.9 min (12 faces) on 16 vCPUs, summing to 4.6 min.", "r²SCAN relaxation in a fixed cell (32 atoms, 25 k-points, cell with vacuum, 5 steps): 5 s on one H100 GPU.", "r²SCAN relaxation in a fixed cell, 5 runs (cell with vacuum): from 57 s (32 atoms, 30 k-points, 4 steps) to 8.1 min (96 atoms, 10 k-points, 5 steps) on 16 vCPUs, summing to 22 min.", "r²SCAN single point, 4 runs: from 93 s (16 atoms, 539 k-points) to 9.1 min (32 atoms, 308 k-points) on 4 vCPUs, summing to 17 min.", "r²SCAN single point, 7 runs: from 2.1 min (32 atoms, 63 k-points, cell with vacuum) to 8.3 min (96 atoms, 21 k-points, cell with vacuum) on 16 vCPUs, summing to 29 min.", "Together these used 16 vCPU-hours and 5 s of an H100.", "These runs were for 6 cuts of its faces together."]}}